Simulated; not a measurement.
{"subject": "Diffusion of one Mn adatom on bare NiAl(110)", "series": ["Adatoms on bare NiAl(110), in which the adatom changes", "Mn adatoms on bare faces of compounds and semiconductors, in which the substrate changes"], "substrate": "The cell has Al₃₂Ni₃₂ and one adatom, in 11.43 × 9.90 Å at 125°, and is 21.6 Å high. The slab was cut from the bulk crystal, with 4 atomic layers. The lowest 2 are held at the bulk's places. Its lattice constants are r²SCAN+rVV10's. The clean slab was relaxed in each semilocal method, also from one random shake, which found nothing lower by over 0.02 eV.", "method": {"r²SCAN+rVV10": "Plane-wave PAW in the DFT code, with a cutoff of 510 eV (the middle of a smooth one), 3 × 3 k-points centred on Γ, Gaussian smearing of 0.15 eV extrapolated to zero, and a dipole correction. Spin is collinear, with a free moment. Each site and saddle is converged to 0.03 eV/Å on DFT's own forces, and each saddle's DFT curvature along its path is negative or nearly zero, unless a doubt says otherwise. Forces had an SCF tolerance of 1e-6 eV an atom, which is looser than the default. Each energy had the default, and the program's search for lower electronic states.", "rev-vdW-DF2": "Converged in the same way in the same cell, with a cutoff of 420 eV. Its points began at r²SCAN+rVV10's, and it had no search of its own for other sites or paths.", "RPBE": "Converged in the same way in the same cell, with a cutoff of 420 eV. Its points began at r²SCAN+rVV10's, and it had no search of its own for other sites or paths.", "search": "The learned potential PET-OMat-S v1.0.0, corrected to this case's 12 r²SCAN+rVV10 points, proposed the structures. From 5 unlike places it found 2 sites and traced 2 paths between sites. Exchange with the surface's atoms isn't covered. Every energy here is DFT's, but which sites a saddle joins, and the stability of each point in other directions, rest on that corrected potential.", "left_out": "The energies have no zero-point or thermal part, and no spin–orbit coupling. The cell is neutral, and the surface has no defects but those named."}, "known_errors": ["Against 87 measured barriers on flat faces, mostly of metals, r²SCAN+rVV10's median error is 26% (0.08 eV), more often too high than too low, which misses our mark of 20%. Between cases that share an adatom or a substrate and differ by over 0.1 eV, it has the right order in 169 of 186 pairs, with a mean error of 47% of the mean difference. The measurements have errors too, and those of different laboratories sometimes differ severalfold. Only 9 of them aren't on metals (Ge(001), Si(001), TiO2(110), graphene), and there the median error is 31% (0.09 eV), or 26% in PBEsol.", "Against 26 measured adsorption energies of metal atoms, nearly all on metals, r²SCAN+rVV10's median error is 26% (0.53 eV; always guessing the measured median gives 15%), and it binds too strongly in 21. That misses our mark of 10%.", "A harder search from other starts, begun on another potential, was made for 19 random cases of this sort (4 slower ones, on the less symmetric faces above all, had not ended, and may do worse). It changed 1 of 18 barriers by over 0.03 eV (+0.12 eV), and 3 more had a value in only one of the searches. Rearranged structures are only met by chance, and it met one over 0.1 eV below the usual search's lowest in 4 of those cases. In one its lowest site was 0.1 eV (3%) lower.", "Thicker or wider slabs of this sort weren't tried with an adatom."], "meanings": "An adsorption energy is from the clean slab and the free atom, and is negative where the atom binds. A barrier for hopping is the highest saddle on the lowest route that was found from the adatom's lowest site to a copy of it, less that site's energy. A structure counts as rearranged, and not as a site, if an atom of the slab has left its place, or if the adatom lies over 2 Å below where it would touch the slab from above (by covalent radii).", "energies_eV": {"barrier for hopping, in the easiest direction": {"r²SCAN+rVV10": 0.425, "rev-vdW-DF2": 0.423, "RPBE": 0.379}, "barrier for hopping, in any other direction": {"r²SCAN+rVV10": 0.591, "rev-vdW-DF2": 0.524, "RPBE": 0.462}, "adsorption energy": {"r²SCAN+rVV10": -2.917, "rev-vdW-DF2": -2.696, "RPBE": -2.318}}, "agreement_between_methods": ["The barrier for hopping spans 0.046 eV among these 3 methods, or 11% of their mean size.", "The adsorption energy spans 0.599 eV among these 3 methods, or 23% of their mean size.", "They agree on the sign of each energy that more than one of them gives."], "rates_per_second": {"about": "At 25, 100, 250 and 400 °C, for crossing one copy of that saddle from the site that its barrier counts from, by transition-state theory with no tunnelling or recrossing. Every method takes r²SCAN+rVV10's prefactors, which treat the adatom alone, on a held slab, as a quantum harmonic oscillator. The prefactors haven't been checked against measurements, and an error of 0.1 eV in a barrier changes a rate 49-fold at 25 °C and 5.6-fold at 400 °C.", "hopping, in the easiest direction": {"prefactor": "5.9e12, 5.8e12, 5.8e12, 5.8e12 (from vibrations of 2.9, 3.1 and 5.7 THz at the site, and 1.6 and 5.6 THz across the saddle)", "r²SCAN+rVV10": "3.8e5, 1.1e7, 4.7e8, 3.8e9", "rev-vdW-DF2": "4.2e5, 1.1e7, 4.9e8, 3.9e9", "RPBE": "2.3e6, 4.4e7, 1.3e9, 8.4e9", "fastest_over_slowest": "6, 4.2, 2.8, 2.2"}, "hopping, in any other direction": {"prefactor": "2.7e12, 2.7e12, 2.7e12, 2.7e12 (from vibrations of 2.9, 3.1 and 5.7 THz at the site, and 3.8 and 5.1 THz across the saddle)", "r²SCAN+rVV10": "2.8e2, 2.8e4, 5.5e6, 1.0e8", "rev-vdW-DF2": "3.8e3, 2.3e5, 2.4e7, 3.2e8", "RPBE": "4.2e4, 1.6e6, 9.6e7, 9.4e8", "fastest_over_slowest": "1.5e2, 55, 17, 9.2"}}, "routes_in_r²SCAN+rVV10": {"barrier for hopping, in the easiest direction": "The route runs along [001]. On the corrected potential the route has 1 move, of 2.9 Å, and advances by (2.9, 0.0) Å.", "barrier for hopping, in any other direction": "The route runs across [001]. On the corrected potential the route has 2 moves, of 2.5 and 2.5 Å, and advances by (0.0, 4.0) Å."}, "sites_and_saddles_in_r²SCAN+rVV10": {"lowest site": {"nearest_neighbours_A": "2 Ni at 2.40, 2 Al at 2.78", "height_over_the_clean_slab's_outermost_atom_A": 1.78, "most_displaced_atom_of_the_slab": "Al, by 0.08 Å", "adatom's_Bader_charge_e": 0.44, "adatom's_Hirshfeld_moment_muB": 4.61, "cell's_moment_muB": 5.21, "change_in_the_work_function_eV": -0.78, "atoms_around_the_adatom_A": "Mn 0.00 0.00 0.00; Ni -1.44 0.00 -1.92; Ni 1.44 0.00 -1.92; Al 0.00 -2.09 -1.83; Al 0.00 2.09 -1.83; Al 0.00 0.00 -3.87; Al -2.85 -2.02 -1.78; Al 2.85 -2.02 -1.78; Al -2.85 2.02 -1.78; Al 2.85 2.02 -1.78"}, "saddle of the hop in the easiest direction": {"energy_over_the_lowest_site_eV": 0.425, "nearest_neighbours_A": "1 Ni at 2.27", "height_over_the_clean_slab's_outermost_atom_A": 1.95, "most_displaced_atom_of_the_slab": "Ni, by 0.06 Å", "adatom's_Bader_charge_e": 0.45, "adatom's_Hirshfeld_moment_muB": 4.84, "cell's_moment_muB": 5.18, "change_in_the_work_function_eV": -0.79, "adatom's_rough_share_of_the_motion_along_the_path": 0.96, "atoms_around_the_adatom_A": "Mn 0.00 0.00 0.00; Ni 0.00 -0.64 -2.17; Al 1.44 1.47 -1.97; Al -1.44 1.47 -1.97; Ni -2.83 -0.59 -2.11; Ni 2.83 -0.59 -2.10; Al -1.43 -2.64 -1.96; Al 1.43 -2.64 -1.96; Ni 0.00 3.46 -2.12"}, "saddle of the hop in another direction": {"energy_over_the_lowest_site_eV": 0.591, "nearest_neighbours_A": "2 Al at 2.55, 2 Ni at 2.70", "height_over_the_clean_slab's_outermost_atom_A": 1.86, "most_displaced_atom_of_the_slab": "Al, by 0.21 Å", "adatom's_Bader_charge_e": 0.22, "adatom's_Hirshfeld_moment_muB": 4.68, "cell's_moment_muB": 4.9, "change_in_the_work_function_eV": -0.74, "adatom's_rough_share_of_the_motion_along_the_path": 0.96, "atoms_around_the_adatom_A": "Mn 0.00 0.00 0.00; Al 1.58 0.01 -2.00; Al -1.59 0.01 -2.00; Ni 0.00 -1.90 -1.91; Ni 0.00 1.91 -1.91; Ni 0.00 0.01 -3.98; Ni 2.92 -2.04 -2.04; Ni -2.92 -2.04 -2.04; Ni 2.92 2.05 -2.04; Ni -2.92 2.05 -2.04"}}, "clean_surface": {"work_function_eV": {"r²SCAN+rVV10": 4.87, "rev-vdW-DF2": 4.87, "RPBE": 4.61}, "top_layer's_d_band_centre_from_the_Fermi_level_eV": {"r²SCAN+rVV10": {"Ni": -1.64}}}, "free_atom": {"moment_muB": {"r²SCAN+rVV10": 5.0, "rev-vdW-DF2": 5.0, "RPBE": 5.0}}, "run_times": ["r²SCAN+rVV10 relaxation of a clean slab (64 atoms): 407 s on 16 vCPUs (AMD EPYC).", "search for sites and paths on the learned potential PET-OMat-S v1.0.0 (65 atoms): 37 s on 8 vCPUs (Intel Xeon).", "r²SCAN+rVV10 single points that steer the search in the DFT code, 3 runs (65 atoms): 13 to 20 s each on one H100.", "search for sites and paths on the learned potential PET-OMat-S v1.0.0, corrected to the DFT points so far, 3 runs (65 atoms): 66 to 147 s each on 8 vCPUs (AMD EPYC, Intel Xeon).", "r²SCAN+rVV10 points that settle a minimum, and its search for lower states, in the DFT code, 2 runs (65 atoms): 30 to 42 s each on one H100.", "r²SCAN+rVV10 points that settle a saddle, and its search for lower states, in the DFT code, 2 runs (65 atoms): 33 to 48 s each on one H100.", "r²SCAN+rVV10 single point of a clean slab, with the search for lower states, in the DFT code (64 atoms): 502 s on 16 vCPUs (AMD EPYC).", "r²SCAN+rVV10 states of a free atom in the DFT code (1 atoms): 39 s on 8 vCPUs (AMD EPYC).", "r²SCAN+rVV10 single points for the adatom's vibrations in the DFT code, 3 runs (65 atoms): 29 to 33 s each on one H100.", "rev-vdW-DF2 relaxation of a clean slab, 2 runs (64 atoms): 36 to 160 s each on 16 vCPUs (AMD EPYC).", "rev-vdW-DF2 single point of a clean slab, with the search for lower states, in the DFT code (64 atoms): 246 s on 16 vCPUs (Intel Xeon).", "rev-vdW-DF2 states of a free atom in the DFT code (1 atoms): 22 s on 8 vCPUs (AMD EPYC).", "rev-vdW-DF2 points that settle a minimum, and its search for lower states, in the DFT code (65 atoms): 31 s on one H100.", "rev-vdW-DF2 points that settle a saddle, and its search for lower states, in the DFT code, 2 runs (65 atoms): 32 to 38 s each on one H100.", "RPBE relaxation of a clean slab, 2 runs (64 atoms): 27 to 177 s each on 16 vCPUs (AMD EPYC).", "RPBE single point of a clean slab, with the search for lower states, in the DFT code (64 atoms): 148 s on 16 vCPUs (AMD EPYC).", "RPBE states of a free atom in the DFT code (1 atoms): 13 s on 8 vCPUs (AMD EPYC).", "RPBE points that settle a minimum, and its search for lower states, in the DFT code (65 atoms): 25 s on one H100.", "RPBE points that settle a saddle, and its search for lower states, in the DFT code, 2 runs (65 atoms): 29 to 69 s each on one H100."]}